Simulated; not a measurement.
{"formula": "TiHg2Cd", "space_group": "P4/mmm", "property": "magnetic ordering temperature, exchange couplings and magnons", "method": {"name": "r²SCAN linear response, with a classical Monte Carlo", "program": "The DFT code and UppASD 6.0.2"}, "notes": ["The spins are turned slightly, with all the electrons free to relax, and the energy is mapped on E = −Σ J e·e over pairs of unit vectors, so a positive J favours parallel spins.", "The Curie–Weiss temperature is much rougher than an ordering temperature, and can have the wrong sign where couplings compete.", "A coupling's neighbours are the number of such pairs that an atom of its first site has, on average.", "The values leave out spin–orbit coupling.", "The remaining notes are on the crystal's structure and ground state.", "r²SCAN can give a metal moments that are too large, or that the real one lacks, and can choose the wrong order."], "caution": "Some of these results are doubtful; see the notes after them.", "values": {"curie_temperature_K": 92, "mean_field_temperature_K": 110, "curie_weiss_temperature_K": 110, "model_keeps_the_order": true, "magnon_bandwidth_meV": 126, "mean_spins_with_what_they_induce_μB": {"Ti": 1.52}, "chief_couplings": [{"pair": "Ti–Ti", "distance_Å": 4.13, "neighbours": 2, "J_meV": 1.87}, {"pair": "Ti–Ti", "distance_Å": 4.41, "neighbours": 4, "J_meV": -1.54}, {"pair": "Ti–Ti", "distance_Å": 6.04, "neighbours": 8, "J_meV": 2.89}, {"pair": "Ti–Ti", "distance_Å": 6.24, "neighbours": 4, "J_meV": -3.0}, {"pair": "Ti–Ti", "distance_Å": 7.48, "neighbours": 8, "J_meV": 0.95}, {"pair": "Ti–Ti", "distance_Å": 8.26, "neighbours": 2, "J_meV": -2.54}, {"pair": "Ti–Ti", "distance_Å": 12.39, "neighbours": 2, "J_meV": 1.03}]}, "structure": {"cell": {"a": 4.413, "c": 4.13}, "sites": [["Ti", "1a", 0, 0, 0], ["Hg", "2e", 0, 0.5, 0.5], ["Cd", "1c", 0.5, 0.5, 0]], "relaxed_in": "r²SCAN", "starting_structure": "a calculated one from the Materials Project"}, "ground_state": {"method": "r²SCAN", "program": "dft", "energy_above_hull_meV_per_atom": 60, "magnetic_order": "ferromagnetic"}, "notes_on_the_results": {"notes": ["In this calculation it is a metal.", "All of one atom's couplings add up to: Ti +28.4 meV. The model fades them out between 12 and 24 Å, and each sum is of the faded ones, though the chief couplings are given whole. Couplings that aren't listed change these sums markedly.", "In the model this order is stable against every small turn, so no spiral, canting or other order lies lower.", "Couplings that oppose this order cancel 61% of those that favour it. The Monte Carlo's figure is sensitive to errors in that share.", "The magnons are from linear spin-wave theory without anisotropy, and the stiffness D of ħω = Dq² is 772 meV Å², the geometric mean of three principal values that run from 660 to 1000. That is an exchange stiffness A of 5.8 pJ/m. But the long waves depend too much on distant couplings for that to be given as a value. The higher magnons would be broadened by the electrons' spin flips.", "The response is on a k-mesh of 1,024 points, with a smearing of 0.1 eV.", "A metal's distant couplings converge slowly. In our test on 142 metals of up to 16 atoms, by the force theorem, a k-mesh 1.5 times as fine, with the couplings faded out by 36 Å, changed the mean-field temperature by a median 1%. It changed those stiffnesses and magnon speeds that we would give as values by a median 3%, and one in ten by over 14%, and it reversed the order's stability against small turns in 9 of the metals."]}, "run_times": {"this_property": ["r²SCAN single point (4 atoms, 180 k-points, spin-polarised, light settings): 7 s on 4 vCPUs (AMD EPYC).", "r²SCAN single point with exchange couplings (4 atoms, 1,024 k-points, spin-polarised): 16 min on 4 vCPUs (Intel Xeon).", "UppASD, classical Heisenberg Monte Carlo temperature scan with the model's ground state and spin waves (1 spin and 361 couplings per cell, supercells of some thousands of spins): 5.5 min on 2 vCPUs (AMD EPYC).", "Together these used 75 vCPU-minutes."]}}